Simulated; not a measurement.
{"material": "amorphous Sb₁₀Ge₇Te₇₀S₁₃", "family": "selector and phase-change alloys", "design": {"base": "Te", "second": "S", "second_percent": 13, "third": "Sb", "third_percent": 10, "fourth": "Ge", "fourth_percent": 7}, "nominal_atomic_percent": {"Ge": 7.0, "S": 13.0, "Sb": 10.0, "Te": 70.0}, "method": "One cell of this glass, which learned potentials quenched from the melt and DFT then relaxed. One cell's values scatter about the glass's. The melts were cooled under a load, which was chosen to bring six trial glasses near their measured densities. So fast a quench leaves more disorder than a real glass has, and the composition may really crystallise or unmix. VASP then calculated the cells in r²SCAN+rVV10 at one k-point, without spin. A cell counts as relaxed if no force is over 0.15 eV/Å. A learned potential proposes how the ions follow a strain or a field, and directions in which it slides are pinned. That can leave one cell's modulus a fifth too high. The moduli are Voigt's averages, an upper bound. Neighbours are counted within 0.4 Å of the sum of their covalent radii but not across four-membered rings, and their means are over the atoms. The mean bond length averages each kind of bond's median. The formation energy is from the elements' crystals and molecules, whose runs had their own cutoff and k-meshes, with no correction. The electrons' responses are plain r²SCAN's. The spectrum is of independent electrons on a finer mesh, with the empty bands raised by HSE06's shift. Tauc's line is fitted where α is 100,000 to 400,000 per cm. The index is at 1550 nm, from that spectrum alone. The index leaves out the defects' absorption, below the Tauc gap or under 0.25 eV in r²SCAN. A nearly gapless cell's index can be a fifth from the others'.", "check_against_measurements": {"summary": "Against measurements on chalcogenide films and glasses, this method's mean error, and its root-mean-square error in a change, were: density 3% low and 4% (32 cases, and 1 with no value); Young's modulus 14% low and 20% (32 cases); index 7% high and 11% (18 cases); dielectric constant κ 4% high and 24% (8 cases, and 2 with no value); Tauc gap 22% low and 29% (27 cases). Over amorphous materials of all sorts, they were 1% high and 2% for 50 bond lengths, and 1% high and 13% for 53 coordination numbers. Between like materials the Tauc gap did no better than predicting no change. There were too few cases to judge dielectric constant κ. No formation energy or thermal conductivity was compared.", "properties": {"density": {"bar": "met", "least_change_taken_as_resolved": "10%"}, "Young's modulus": {"bar": "missed, with an error in a change of 20%, against a bar of 13% and 44% for predicting no change", "least_change_taken_as_resolved": "22%"}, "refractive index": {"bar": "missed, with an error in a change of 11%, against a bar of 3.5% and 22% for predicting no change", "least_change_taken_as_resolved": "13%"}, "mean bond length": {"bar": "missed, with an error in a change of 2.7% among films, against a bar of 2% and 22% for predicting no change", "least_change_taken_as_resolved": "4%"}, "mean coordination number": {"bar": "missed, with an error in a change of 13% (15% among films), against a bar of 10% and 69% for predicting no change", "least_change_taken_as_resolved": "17%"}}, "failed": {"Tauc gap, between like materials": "an error in a change of 29%, against a bar of 9% and 24% for predicting no change"}}, "atoms_in_the_cell": {"Ge": 7, "S": 13, "Sb": 10, "Te": 70}, "density_g_per_cm3": 5.323, "youngs_modulus_gpa": 19.919, "mean_coordination": 2.38, "mean_bond_length_angstrom": 2.715, "formation_energy_ev_per_atom": 0.029, "bulk_modulus_gpa": 15.025, "shear_modulus_gpa": 7.786, "failures": [], "structure_from_the_learned_potential": {"cubic_cell_side_angstrom": 14.992, "positions_angstrom": {"Ge": [[2.571, 13.509, 14.754], [0.419, 8.761, 9.941], [12.518, 6.057, 3.794], [0.33, 0.754, 12.979], [10.279, 11.578, 5.774], [1.522, 3.34, 6.189], [1.08, 6.435, 4.463]], "S": [[3.407, 2.282, 5.755], [0.136, 1.6, 6.406], [12.349, 10.737, 5.781], [9.475, 11.419, 7.835], [9.179, 10.306, 4.337], [7.693, 5.173, 7.194], [1.443, 4.722, 7.944], [14.206, 7.002, 9.375], [0.556, 4.274, 4.377], [2.444, 0.444, 13.632], [13.406, 5.256, 1.882], [10.645, 7.18, 3.195], [3.084, 6.816, 5.329]], "Sb": [[13.733, 12.229, 7.187], [3.474, 6.158, 7.683], [1.727, 0.19, 5.148], [12.249, 6.762, 0.336], [8.89, 7.558, 13.224], [7.511, 1.654, 6.177], [12.074, 8.121, 10.184], [5.161, 7.649, 0.426], [8.284, 8.018, 9.239], [11.203, 9.602, 2.974]], "Te": [[3.414, 4.148, 14.822], [6.574, 14.922, 12.151], [3.702, 14.202, 2.003], [4.95, 8.56, 10.969], [3.433, 9.97, 1.544], [7.312, 12.86, 14.664], [13.821, 6.172, 13.073], [12.144, 10.154, 13.977], [0.952, 10.493, 5.965], [2.171, 6.481, 13.892], [2.083, 5.383, 11.364], [10.68, 7.44, 7.871], [14.41, 2.819, 14.325], [6.108, 0.141, 4.246], [12.87, 4.002, 8.127], [14.356, 1.169, 1.568], [3.526, 2.035, 10.195], [12.085, 0.517, 11.1], [3.628, 14.2, 10.088], [5.661, 3.819, 6.553], [14.163, 13.917, 4.229], [3.806, 11.777, 5.935], [10.389, 3.524, 14.341], [11.363, 13.473, 1.328], [6.088, 3.116, 2.749], [10.648, 13.143, 11.665], [13.827, 10.884, 9.689], [6.498, 9.205, 13.332], [0.317, 12.299, 0.225], [8.987, 13.891, 2.802], [5.281, 11.356, 9.707], [0.592, 9.268, 12.524], [8.1, 5.8, 11.034], [13.75, 13.689, 13.384], [3.939, 11.833, 13.281], [1.596, 7.307, 2.064], [10.109, 2.077, 1.634], [9.74, 9.915, 0.479], [2.148, 13.453, 7.886], [7.653, 5.972, 0.559], [9.434, 9.756, 11.138], [4.842, 5.587, 10.998], [6.516, 12.822, 5.865], [4.905, 9.64, 4.26], [9.348, 3.738, 3.712], [5.603, 11.874, 1.741], [11.882, 3.787, 4.914], [10.993, 13.187, 8.567], [1.918, 1.609, 2.491], [10.567, 2.4, 7.923], [6.406, 1.986, 10.108], [1.801, 11.653, 11.565], [11.381, 5.74, 11.719], [0.393, 11.608, 3.44], [7.769, 6.921, 5.538], [7.25, 8.361, 2.153], [7.448, 12.533, 10.891], [6.363, 1.706, 0.396], [10.229, 14.175, 5.251], [9.873, 2.121, 10.539], [7.561, 3.449, 13.612], [2.674, 8.814, 8.628], [3.889, 5.23, 2.328], [0.53, 1.173, 10.359], [13.687, 3.331, 10.672], [13.944, 7.684, 5.252], [6.066, 8.74, 6.744], [6.647, 14.811, 8.103], [13.849, 9.006, 0.909], [9.834, 14.358, 14.168]]}}, "structure_relaxed_by_dft": {"cubic_cell_side_angstrom": 15.117, "positions_angstrom": {"Ge": [[2.476, 13.429, 15.076], [0.409, 8.826, 10.019], [12.653, 6.181, 3.815], [0.343, 0.728, 13.209], [10.266, 11.694, 5.875], [1.603, 3.564, 5.983], [1.113, 6.714, 4.316]], "S": [[3.458, 2.598, 5.305], [0.196, 1.851, 6.299], [12.316, 10.792, 6.024], [9.318, 11.529, 7.901], [9.262, 10.428, 4.345], [7.398, 5.515, 7.318], [1.609, 4.886, 7.793], [14.273, 7.105, 9.378], [0.511, 4.56, 4.284], [2.402, 0.292, 14.001], [13.471, 5.322, 1.865], [10.758, 7.288, 3.242], [3.099, 7.103, 5.134]], "Sb": [[13.791, 12.283, 7.307], [3.673, 6.252, 7.614], [1.591, 0.294, 4.962], [12.228, 6.75, 0.317], [9.019, 7.739, 13.254], [7.425, 1.805, 6.406], [12.097, 8.134, 10.158], [5.337, 7.43, 0.312], [8.226, 8.071, 9.241], [11.349, 9.729, 3.042]], "Te": [[3.594, 4.167, 14.578], [7.007, 14.89, 12.744], [3.772, 13.895, 2.191], [4.975, 8.901, 11.254], [2.992, 9.412, 1.42], [7.811, 13.217, 15.027], [13.849, 6.173, 13.191], [12.134, 10.34, 14.139], [0.866, 10.648, 6.145], [2.409, 6.632, 13.647], [1.951, 5.443, 11.206], [10.624, 7.414, 7.868], [14.525, 2.821, 14.558], [6.196, 0.225, 4.371], [13.119, 4.008, 8.286], [14.339, 1.109, 1.618], [3.999, 2.184, 10.466], [12.29, 0.121, 11.075], [3.395, 14.345, 10.553], [5.51, 4.042, 6.302], [14.194, 14.116, 4.355], [3.77, 12.239, 6.376], [10.794, 3.222, 14.493], [11.429, 13.261, 1.776], [6.221, 3.33, 2.642], [10.8, 12.911, 11.543], [13.992, 10.991, 9.846], [6.552, 9.435, 13.537], [0.136, 12.369, 0.371], [8.915, 14.011, 2.929], [5.564, 11.231, 9.772], [0.593, 9.237, 12.624], [8.091, 5.972, 11.194], [13.802, 13.821, 13.575], [3.831, 11.745, 13.613], [1.363, 7.084, 1.699], [10.228, 1.891, 1.725], [9.789, 9.965, 0.599], [2.802, 14.378, 7.827], [7.91, 5.956, 0.504], [9.484, 9.775, 11.1], [4.549, 5.154, 10.386], [6.486, 12.996, 5.872], [4.462, 9.654, 3.958], [9.584, 3.729, 3.696], [5.496, 11.59, 2.098], [12.008, 3.93, 5.01], [10.853, 13.285, 8.648], [1.835, 1.542, 2.427], [10.586, 2.653, 8.182], [6.766, 1.867, 10.337], [1.819, 11.705, 11.73], [11.315, 5.904, 11.911], [0.244, 11.751, 3.592], [7.848, 7.182, 5.649], [7.3, 8.247, 2.167], [7.514, 12.53, 11.231], [6.493, 1.87, 0.354], [10.22, 14.275, 5.415], [10.325, 2.118, 10.793], [7.985, 3.454, 13.727], [2.693, 8.886, 8.733], [3.914, 5.083, 2.056], [0.675, 1.118, 10.608], [14.01, 3.437, 10.756], [14.096, 7.965, 5.122], [6.133, 9.183, 6.467], [6.838, 14.983, 8.339], [13.8, 9.057, 0.843], [10.381, 14.09, 14.429]]}}, "run_times": ["melt and quench on a learned NEP in LAMMPS, and an anneal on PET-MAD-S 1.6, 6 runs (100 atoms): 1,022 to 1,285 s each on 4 vCPUs (AMD EPYC).", "r²SCAN+rVV10 relaxation in VASP, 6 runs (100 atoms): 943 to 3,146 s each on 16 vCPUs (AMD EPYC, Intel Xeon).", "a step, with no result, 4 runs: 152 to 11,640 s each on 16 vCPUs (AMD EPYC).", "r²SCAN+rVV10 elastic constants in VASP, 6 runs (100 atoms): 1,188 to 7,459 s each on 16 vCPUs (AMD EPYC, Intel Xeon).", "HSE06 levels in VASP, 4 runs (100 atoms): 218 to 266 s each on 16 vCPUs (AMD EPYC, Intel Xeon).", "r²SCAN optical spectrum in VASP, 4 runs (100 atoms): 670 to 1,357 s each on 16 vCPUs (AMD EPYC, Intel Xeon)."]}